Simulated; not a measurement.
{"formula": "KY(NH2)4", "space_group": "C2/c", "property": "phonon spectrum", "method": {"name": "harmonic phonons by finite displacements in r²SCAN", "program": "Our DFT code for the forces and phonopy 4.13 for the interpolation, with our own scripts for the force constants and sums", "known_error": "In our tests of r²SCAN, 11 of 136 crystals with a measured structure had an imaginary mode, and in 7 crystals whose lowest mode was at 20i to 73i cm⁻¹, VASP's lay within 9 cm⁻¹ of it."}, "notes": ["The force constants are from frozen waves at 6 distinct wavevectors, on a superlattice that is at least 11 Å across.", "The LO–TO splitting is from Born charges and ε∞ found by perturbation theory in our DFT code with r²SCAN.", "The zone's boundary is listed only where a wave doubles the cell.", "The dispersion's lines are in the reciprocal axes of the conventional cell, and run from Γ up to the wave that doubles the primitive cell. A point with * is interpolated, which is least sure for the lowest branches, and can make a real mode imaginary. At ζ = 0 the longitudinal modes have their shift for that direction.", "A negative frequency is an imaginary one.", "Wavevectors q are in the reciprocal axes of the conventional cell. After ≡ comes the shortest equivalent one.", "The remaining notes are on the crystal's structure and ground state.", "The gap in r²SCAN is typically 20 to 30% too narrow, by our tests."], "caution": "Some of these results are doubtful; see the notes after them.", "values": {"has_imaginary_modes": true, "most_imaginary_frequency_cm-1": -98, "most_imaginary_at": "Γ", "highest_frequency_cm-1": 3505, "optical_frequencies_at_gamma_cm-1": [-98, 13, 28, 76, 96, 109, 120, 122, 129, 136, 146, 147, 155, 156, 160, 168, 181, 190, 195, 218, 223, 240, 260, 279, 285, 293, 293, 318, 330, 332, 341, 347, 351, 358, 362, 363, 375, 394, 403, 407, 409, 419, 430, 444, 451, 486, 489, 519, 534, 542, 554, 583, 635, 640, 664, 679, 714, 1506, 1528, 1529, 1540, 1540, 1553, 1559, 1560, 3401, 3402, 3402, 3402, 3417, 3418, 3419, 3419, 3495, 3496, 3500, 3500, 3501, 3501, 3502, 3505], "frequencies_at_zone_boundary_cm-1": {"q = (1, 0, 0) ≡ (0, 1, 0)": [-91, -56, 34, 43, 52, 64, 65, 97, 103, 105, 117, 127, 138, 145, 148, 153, 157, 167, 186, 187, 190, 195, 221, 229, 240, 257, 284, 284, 293, 301, 320, 332, 336, 346, 348, 358, 365, 367, 373, 380, 391, 399, 402, 411, 424, 435, 444, 489, 491, 493, 520, 534, 555, 574, 587, 639, 652, 665, 679, 712, 1506, 1528, 1529, 1539, 1541, 1553, 1558, 1561, 3401, 3402, 3402, 3403, 3417, 3418, 3419, 3419, 3495, 3497, 3500, 3500, 3501, 3501, 3503, 3505], "q = (1, 0, 1/2) ≡ (0, 1, 1/2)": [-67, -67, 58, 58, 72, 72, 84, 84, 109, 109, 118, 118, 133, 133, 144, 144, 160, 160, 179, 179, 204, 204, 215, 215, 236, 236, 283, 283, 293, 293, 330, 330, 343, 343, 349, 349, 360, 360, 383, 383, 411, 411, 425, 425, 437, 437, 453, 453, 486, 486, 514, 514, 541, 541, 612, 612, 656, 656, 687, 687, 1520, 1520, 1535, 1535, 1545, 1545, 1560, 1560, 3402, 3402, 3403, 3403, 3418, 3418, 3419, 3419, 3496, 3496, 3500, 3500, 3501, 3501, 3504, 3504], "q = (1/2, 1/2, 1/2)": [-58, 41, 46, 57, 68, 72, 79, 100, 110, 122, 129, 139, 139, 140, 146, 152, 159, 160, 166, 168, 187, 195, 210, 212, 245, 258, 279, 282, 291, 304, 322, 323, 348, 352, 353, 354, 357, 370, 377, 378, 387, 405, 406, 413, 434, 447, 454, 466, 483, 496, 497, 517, 539, 561, 608, 609, 658, 662, 680, 681, 1522, 1523, 1535, 1535, 1543, 1544, 1556, 1562, 3402, 3402, 3403, 3404, 3418, 3419, 3419, 3419, 3495, 3497, 3500, 3500, 3500, 3501, 3504, 3504], "q = (0, 0, 1/2)": [-56, -56, 38, 38, 76, 76, 86, 86, 98, 98, 120, 120, 137, 137, 148, 148, 164, 164, 184, 184, 196, 196, 219, 219, 231, 231, 283, 283, 293, 293, 326, 326, 345, 345, 351, 351, 373, 373, 388, 388, 399, 399, 418, 418, 435, 435, 447, 447, 502, 502, 511, 511, 536, 536, 609, 609, 658, 658, 688, 688, 1520, 1520, 1536, 1536, 1545, 1545, 1559, 1559, 3402, 3402, 3404, 3404, 3418, 3418, 3419, 3419, 3496, 3496, 3500, 3500, 3502, 3502, 3504, 3504], "q = (1/2, 1/2, 0)": [-35, -8, 49, 56, 58, 63, 69, 94, 109, 121, 134, 137, 142, 147, 156, 157, 159, 161, 170, 175, 192, 193, 208, 210, 236, 237, 277, 280, 284, 293, 323, 340, 340, 350, 350, 356, 360, 369, 372, 391, 392, 399, 408, 421, 431, 444, 447, 464, 489, 507, 514, 517, 539, 570, 579, 641, 646, 664, 672, 693, 1510, 1522, 1535, 1536, 1546, 1551, 1556, 1557, 3402, 3402, 3402, 3403, 3418, 3418, 3419, 3419, 3496, 3496, 3499, 3500, 3500, 3501, 3503, 3505]}, "dispersion_cm-1": {"(ζ, 0, 0)": {"ζ = 0": [-97, 0, 0, 0, 13, 28, 77, 96, 109, 121, 122, 136, 136, 146, 155, 156, 160, 162, 168, 187, 190, 195, 218, 223, 240, 260, 285, 287, 293, 293, 318, 330, 333, 341, 351, 352, 358, 363, 375, 394, 402, 407, 409, 419, 430, 444, 451, 451, 486, 489, 519, 534, 542, 554, 583, 635, 641, 664, 679, 714, 1507, 1529, 1529, 1539, 1540, 1553, 1560, 1560, 3401, 3402, 3403, 3403, 3417, 3418, 3419, 3419, 3496, 3496, 3500, 3500, 3501, 3501, 3502, 3505], "ζ = 1/2*": [-28, -26, 50, 57, 60, 60, 68, 94, 110, 119, 136, 138, 141, 146, 154, 156, 163, 163, 169, 174, 191, 194, 208, 210, 236, 237, 277, 281, 284, 294, 324, 333, 346, 348, 350, 356, 360, 370, 374, 386, 398, 400, 408, 421, 428, 444, 447, 459, 491, 513, 515, 515, 538, 571, 578, 641, 646, 664, 672, 693, 1510, 1522, 1535, 1536, 1546, 1551, 1556, 1557, 3402, 3402, 3402, 3403, 3418, 3418, 3419, 3419, 3496, 3496, 3499, 3500, 3501, 3501, 3503, 3505], "ζ = 1": [-91, -56, 34, 43, 52, 64, 65, 97, 103, 105, 117, 127, 138, 145, 148, 153, 157, 167, 186, 187, 190, 195, 221, 229, 240, 257, 284, 284, 293, 301, 320, 332, 336, 346, 348, 358, 365, 367, 373, 380, 391, 399, 402, 411, 424, 435, 444, 489, 491, 493, 520, 534, 555, 574, 587, 639, 652, 665, 679, 712, 1506, 1528, 1529, 1539, 1541, 1553, 1558, 1561, 3401, 3402, 3402, 3403, 3417, 3418, 3419, 3419, 3495, 3497, 3500, 3500, 3501, 3501, 3503, 3505]}, "(0, ζ, 0)": {"ζ = 0": [-98, 0, 0, 0, 13, 28, 77, 96, 109, 122, 123, 129, 136, 146, 147, 155, 156, 160, 181, 190, 195, 196, 218, 232, 240, 260, 279, 285, 293, 300, 318, 332, 333, 347, 351, 358, 362, 363, 373, 375, 394, 403, 407, 419, 427, 430, 444, 486, 489, 499, 519, 534, 554, 574, 583, 640, 654, 664, 679, 714, 1506, 1529, 1529, 1539, 1540, 1553, 1559, 1560, 3401, 3402, 3402, 3403, 3417, 3418, 3419, 3419, 3495, 3496, 3500, 3500, 3501, 3501, 3503, 3505], "ζ = 1/2*": [-95, -44, 23, 34, 41, 44, 71, 98, 107, 113, 119, 128, 137, 148, 148, 150, 158, 163, 183, 189, 192, 196, 219, 231, 240, 258, 282, 285, 293, 301, 319, 333, 334, 347, 348, 358, 364, 366, 373, 376, 393, 403, 403, 413, 427, 433, 444, 488, 489, 496, 520, 534, 554, 574, 585, 639, 653, 665, 679, 713, 1506, 1528, 1529, 1539, 1540, 1553, 1558, 1560, 3401, 3402, 3402, 3403, 3417, 3418, 3419, 3419, 3495, 3497, 3500, 3500, 3501, 3501, 3503, 3505], "ζ = 1": [-91, -56, 34, 43, 52, 64, 65, 97, 103, 105, 117, 127, 138, 145, 148, 153, 157, 167, 186, 187, 190, 195, 221, 229, 240, 257, 284, 284, 293, 301, 320, 332, 336, 346, 348, 358, 365, 367, 373, 380, 391, 399, 402, 411, 424, 435, 444, 489, 491, 493, 520, 534, 555, 574, 587, 639, 652, 665, 679, 712, 1506, 1528, 1529, 1539, 1541, 1553, 1558, 1561, 3401, 3402, 3402, 3403, 3417, 3418, 3419, 3419, 3495, 3497, 3500, 3500, 3501, 3501, 3503, 3505]}, "(0, 0, ζ)": {"ζ = 0": [-94, 0, 0, 0, 13, 28, 77, 96, 109, 121, 122, 131, 136, 146, 149, 155, 156, 160, 168, 190, 195, 203, 218, 223, 247, 260, 285, 290, 293, 293, 318, 330, 341, 346, 347, 351, 358, 363, 375, 377, 394, 407, 409, 419, 430, 442, 451, 464, 486, 489, 519, 534, 542, 554, 583, 635, 646, 664, 679, 714, 1508, 1529, 1529, 1539, 1540, 1553, 1560, 1560, 3401, 3402, 3402, 3403, 3417, 3418, 3419, 3419, 3495, 3496, 3500, 3501, 3501, 3501, 3502, 3505], "ζ = 1/4*": [-79, -33, 27, 33, 50, 64, 79, 92, 97, 115, 123, 125, 129, 139, 148, 151, 166, 170, 176, 178, 188, 211, 216, 221, 239, 243, 283, 284, 286, 301, 324, 330, 342, 345, 349, 355, 360, 365, 378, 386, 402, 403, 413, 417, 428, 442, 451, 463, 480, 499, 516, 524, 536, 551, 590, 626, 650, 663, 678, 705, 1512, 1526, 1530, 1541, 1542, 1549, 1559, 1560, 3402, 3402, 3403, 3403, 3418, 3418, 3419, 3419, 3496, 3496, 3500, 3500, 3501, 3501, 3503, 3504], "ζ = 1/2": [-56, -56, 38, 38, 76, 76, 86, 86, 98, 98, 120, 120, 137, 137, 148, 148, 164, 164, 184, 184, 196, 196, 219, 219, 231, 231, 283, 283, 293, 293, 326, 326, 345, 345, 351, 351, 373, 373, 388, 388, 399, 399, 418, 418, 435, 435, 447, 447, 502, 502, 511, 511, 536, 536, 609, 609, 658, 658, 688, 688, 1520, 1520, 1536, 1536, 1545, 1545, 1559, 1559, 3402, 3402, 3404, 3404, 3418, 3418, 3419, 3419, 3496, 3496, 3500, 3500, 3502, 3502, 3504, 3504]}}, "density_of_states": {"bin_width_cm-1": 200, "percent_of_modes": [24, 23, 16, 6, 0, 0, 0, 10, 0, 0, 0, 0, 0, 0, 0, 0, 0, 19], "percent_imaginary": 1.9}, "mean_frequency_cm-1": null, "zero_point_energy_meV_per_atom": null, "vibrational_entropy_J_per_K_mol_atoms": null, "isochoric_heat_capacity_J_per_K_mol_atoms": null}, "structure": {"cell": {"a": 7.233, "b": 16.556, "c": 5.931, "beta": 120.32}, "sites": [["K", "4e", 0, 0.1945, 0.25], ["Y", "4e", 0, 0.434, 0.25], ["N", "8f", 0.2137, 0.4544, 0.7115], ["N", "8f", 0.2115, 0.3349, 0.2036], ["H", "8f", 0.1355, 0.0224, 0.2051], ["H", "8f", 0.1406, 0.1483, 0.7607], ["H", "8f", 0.1488, 0.3059, 0.0282], ["H", "8f", 0.216, 0.416, 0.8477]], "relaxed_in": "r²SCAN", "starting_structure": "a calculated one from the Materials Project"}, "ground_state": {"method": "r²SCAN", "program": "our DFT code", "energy_above_hull_meV_per_atom": 0, "magnetic_order": "none"}, "notes_on_the_results": {"notes": ["There are imaginary modes at 6 of the 6 wavevectors that were calculated. The lowest calculated mode is 98i cm⁻¹ at Γ. It has 50% of its kinetic energy on H, 23% on N, 16% on K and 11% on Y. H moves furthest. So the crystal would distort at 0 K, unless zero-point motion prevents it. Heat can make such a structure stable, which harmonic phonons can't show.", "The optical frequencies at Γ are without the shift of the longitudinal modes, which takes none above the highest.", "The sums over the modes don't count as values, since they need every mode to be real. With every imaginary mode, which is 1.9% of all, taken as a real one of the same size, the sums over the zone give a mean frequency of 1027 cm⁻¹, a zero-point energy of 191.0 meV per atom, and at 298 K an entropy of 16.7 and a heat capacity of 14.4 J/(K·mol of atoms). The lowest gap in the spectrum runs from 261 to 274 cm⁻¹."]}, "run_times": {"this_property": ["Our DFT code, r²SCAN single point (28 atoms, 48 k-points): 17 s on 4 vCPUs (AMD EPYC).", "Our DFT code, r²SCAN single point, 194 runs: from 6 s (28 atoms, 48 k-points) to 18 s (56 atoms, 24 k-points) on 16 vCPUs (AMD EPYC), summing to 42 min.", "Our DFT code, r²SCAN DFPT permittivity and Born charges with their ground state (28 atoms, 40 k-points, further k-points of its own for the field's response): 15 s on 16 vCPUs (AMD EPYC).", "phonopy, phonon spectrum and thermal properties from given force constants (28 atoms): 15 s on 4 vCPUs (AMD EPYC).", "phonopy, phonon density of states from given force constants (28 atoms): 6 s on 4 vCPUs (AMD EPYC).", "phonopy, phonon dispersion from given force constants (28 atoms): 2 s on 4 vCPUs (AMD EPYC).", "Together these used 11 vCPU-hours."]}}